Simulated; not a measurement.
{"formula": "CsRbBrCl", "space_group": "F-43m", "property": "effective masses", "method": {"name": "r²SCAN+rVV10 without spin–orbit coupling or phonons, as the bare bands' conductivity masses, averaged over each edge's carriers at 300 K", "program": "The DFT code and BoltzTraP2 26.3.1", "known_error": "In our tests against HSE06 with spin–orbit coupling, r²SCAN's mean masses were 8% off for the electrons of 12 semiconductors and 13% off for the holes of nine, which were mostly too light."}, "notes": ["The distance to the next band is the least at one k-point, among the states within 0.1 eV of the edge.", "The remaining notes are on the crystal's structure and ground state.", "The gap of a halide in r²SCAN+rVV10 is typically 25 to 35% too narrow, by our tests."], "caution": "Some of these results are doubtful; see the notes after them.", "structure": {"cell": {"a": 8.188}, "sites": [["Cs", "4a", 0, 0, 0], ["Rb", "4b", 0.5, 0.5, 0.5], ["Br", "4c", 0.25, 0.25, 0.25], ["Cl", "4d", 0.75, 0.75, 0.75]], "relaxed_in": "r²SCAN+rVV10", "starting_structure": "a calculated one from the Alexandria database"}, "values": {"electron_mass_mₑ": 0.35, "electron_density_of_states_mass_mₑ": 0.34, "effective_density_of_conduction_states_at_300_K_per_cm3": 5e+18, "conduction_bottom_at": "Γ", "distance_to_the_next_conduction_band_eV": 0.42, "hole_mass_mₑ": 2.4, "hole_density_of_states_mass_mₑ": 8.5, "effective_density_of_valence_states_at_300_K_per_cm3": 6.2e+20, "valence_top_at": "X", "distance_to_the_next_valence_band_eV": 0.0}, "ground_state": {"method": "r²SCAN+rVV10", "program": "dft", "energy_above_hull_meV_per_atom": 24, "magnetic_order": "none"}, "notes_on_the_results": {"notes": ["With spin–orbit coupling the valence top is at Γ, so the holes' masses may differ from these."]}, "run_times": {"this_property": ["r²SCAN+rVV10 single point with band energies, 4 runs (4 atoms, 4×4×4 k-mesh): from 6 s (bands at 20 k-points) to 15 s (bands at 252 k-points) on 4 vCPUs (Intel Xeon), summing to 38 s.", "r²SCAN+rVV10 single point with band energies, 2 runs (4 atoms, 4×4×4 k-mesh, bands at 320 k-points): 7 to 11 s each on 16 vCPUs (Intel Xeon).", "BoltzTraP2, band interpolation and Boltzmann transport (4 atoms, 6 bands, 380 irreducible k-points): 16 s on 4 vCPUs (AMD EPYC).", "Together these used 8.4 vCPU-minutes."]}}